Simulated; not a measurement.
{"formula": "CaIrO3", "space_group": "Cmcm", "property": "surface energy and work function", "of": {"face": "(0 1 1)", "termination": "2 O, with O at 0.58 Å beneath it as cut"}, "method": {"name": "r²SCAN on a slab", "program": "dft", "known_error": "In our r²SCAN tests on four faces of Fe and Ni, work functions were 0.25 to 1.0 eV too low, and Fe's mean surface energy matched measurement; other magnets' are untested."}, "notes": ["The slab was started in the crystal's magnetic order, and no other was tried at the face.", "The surface stress is rough: in our test on one face of a metal, it went from 0.8 to 1.9 N/m with the mesh and the thickness.", "The moments are sizes, for each element's outermost atoms, however deep those lie. Each is within a sphere whose radius is about 0.4 of its atom's shortest bond, so a change in that bond at the face changes the value by that alone.", "The cut breaks 15.5 Ca–O (2.46 to 2.52 Å) and 5.2 Ir–O (1.97 to 1.98 Å) bonds per nm², for the two new faces together.", "The slab is bare and stoichiometric. A learned potential (PET-OMat) chose its cut and starting positions, from which r²SCAN relaxed it. A reconstruction may have been missed, and no other thickness was tried.", "The values leave out spin–orbit coupling.", "The remaining notes are on the crystal's structure and ground state.", "Without a U, r²SCAN can turn an insulating oxide or halide with moments into a metal.", "The magnetic orders were compared without spin–orbit coupling, which is strong on Ir, and can change which is lowest.", "r²SCAN can give a metal moments that are too large, or that the real one lacks, and can choose the wrong order."], "caution": "The crystal's structure or ground state is in some doubt; see the notes after the results.", "structure": {"cell": {"a": 3.17, "b": 9.777, "c": 7.288}, "sites": [["Ca", "4c", 0, 0.2483, 0.25], ["Ir", "4a", 0, 0, 0], ["O", "4c", 0, 0.9217, 0.25], ["O", "8f", 0, 0.3745, 0.5506]], "relaxed_in": "r²SCAN", "starting_structure": "a measured one from the Crystallography Open Database", "slab": {"atoms": 80, "thickness_A": 11.7, "surface_cell": {"a": 3.17, "b": 24.39, "gamma": 90.0}}}, "values": {"surface_energy_J_per_m2": 1.31, "work_function_eV": 4.92, "tensile_surface_stress_averaged_over_directions_N_per_m": 1.5, "outer_atoms_move_out_from_slab_middle_A": {"O": -0.06}, "moment_within_spheres_of_topmost_atoms_μB": {"Ir": {"least": 0.23, "greatest": 0.7}}, "their_moment_within_spheres_in_the_crystal_μB": {"Ir": 0.41}}, "ground_state": {"method": "r²SCAN", "program": "dft", "energy_above_hull_meV_per_atom": 0, "magnetic_order": "antiferromagnetic", "kind_of_order_is_decided_in_this_method": false}, "notes_on_the_results": {"notes": ["The remaining notes are on the crystal's structure and ground state.", "Learned potentials relaxed some other structures of this formula and put them higher, and DFT didn't calculate them, so one may still be lower.", "The magnetic order is undecided, since the lowest states are too close to rank with confidence.", "Spin–orbit coupling takes the ground state's density of states at the Fermi level from 0.24 to 0.34 per eV per atom."]}, "run_times": {"this_property": ["The learned potential PET-OMat, first guess at the structure, which DFT may not use (20 atoms): 8 s on 4 vCPUs (AMD EPYC).", "The learned potential PET-OMat, screening and relaxations of candidate slabs, 6 runs: from 9 s (at most 96 atoms) to 3.3 min (at most 155 atoms, 6 faces) on 16 vCPUs, summing to 9.7 min.", "r²SCAN relaxation in a fixed cell, 3 runs (spin-polarised, cell with vacuum): from 8.0 min (20 atoms, 144 k-points, 6 steps) to 3.3 h (140 atoms, 12 k-points, 6 steps) on 16 vCPUs, summing to 4.3 h.", "r²SCAN single point, 5 runs (spin-polarised): from 2.6 min (20 atoms, 990 k-points) to 84 min (80 atoms, 54 k-points, cell with vacuum) on 16 vCPUs, summing to 99 min.", "r²SCAN single point (140 atoms, 24 k-points, spin-polarised, cell with vacuum): 29 min on 32 vCPUs (AMD EPYC).", "Together these used 113 vCPU-hours.", "These runs were for 3 cuts of its faces together."]}}